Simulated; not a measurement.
{"formula": "KPdPS4", "space_group": "P4_2/mnm", "property": "surface energy and band edges", "of": {"face": "(1 1 2)", "termination": "S, with half a plane of P at 0.36 Å and 2 S at 1.12 Å beneath it as cut"}, "method": {"name": "r²SCAN+rVV10 on a slab, with HSE06 for the band edges that are marked so", "program": "dft", "known_error": "In our tests on ten faces, ionisation energies were on average 0.4 eV off in HSE06 and 0.8 in r²SCAN, and up to 1.1 and 1.7 too low (MgO), and seven faces' affinities 0.3 and 0.4 eV off on average, and up to 0.9 and 1.2; the surface energy is untested."}, "notes": ["The band edges are the crystal's own, and leave out the face's states in the gap.", "The cut isn't flat, but goes round some atoms.", "The cut breaks 8.3 K–S (3.25 to 3.45 Å) and 2.1 P–S (2.05 Å) bonds per nm², for the two new faces together.", "The slab is bare and stoichiometric. A learned potential (PET-OMat) chose its cut and starting positions, from which r²SCAN+rVV10 relaxed it, with its middle held. A reconstruction may have been missed.", "The remaining notes are on the crystal's structure and ground state.", "A real form can lie above another if it is made at high pressure or temperature. DFT can also misrank two forms, as r²SCAN puts rutile above anatase, and hcp Co above bcc.", "The gap in r²SCAN+rVV10 is typically 20 to 30% too narrow, by our tests."], "caution": "Some of these results are doubtful; see the notes after them.", "structure": {"cell": {"a": 8.573, "c": 10.378}, "sites": [["K", "4d", 0, 0.5, 0.25], ["Pd", "2a", 0, 0, 0], ["Pd", "2b", 0, 0, 0.5], ["P", "4f", 0.2492, 0.2492, 0], ["S", "8i", 0.2288, 0.4873, 0], ["S", "8j", 0.1426, 0.1426, 0.1524]], "relaxed_in": "r²SCAN+rVV10", "starting_structure": "a calculated one from the Materials Project", "slab": {"atoms": 140, "thickness_A": 19.7, "surface_cell": {"a": 12.12, "b": 15.96, "gamma": 90.0}}}, "values": {"surface_energy_J_per_m2": 0.4, "ionisation_energy_eV": 5.7, "electron_affinity_eV": 4.06, "ionisation_energy_hse06_eV": 6.3, "electron_affinity_hse06_eV": 3.66, "gap_at_face_eV": 0.26, "filled_surface_states_above_valence_top_eV": 0.94, "empty_surface_states_below_conduction_bottom_eV": 0.44, "tensile_surface_stress_averaged_over_directions_N_per_m": 0.1, "outer_atoms_move_out_from_slab_middle_A": {"S": -0.09}}, "ground_state": {"method": "r²SCAN+rVV10", "program": "dft", "energy_above_hull_meV_per_atom": 8, "magnetic_order": "none"}, "notes_on_the_results": {"notes": ["Relaxing forms new S–S bonds of 2.03 Å.", "The face's states suggest that broken P–S bonds are left dangling, and a face that rebonds can have a far lower energy and other band edges.", "Another cut of this face gives 0.44 J/m².", "The remaining notes are on the crystal's structure and ground state.", "The crystal lies 8 meV per atom above another structure of this formula, one from OQMD in space group I4/mcm."]}, "run_times": {"this_property": ["The learned potential PET-OMat, first guess at the structure, which DFT may not use (28 atoms): 8 s on 4 vCPUs (AMD EPYC).", "The learned potential PET-OMat, screening and relaxations of candidate slabs, 3 runs (at most 128 atoms): from 80 s (1 face) to 7.3 min (12 faces) on 16 vCPUs, summing to 11 min.", "r²SCAN+rVV10 relaxation in a fixed cell, 12 runs (cell with vacuum): from 11 s (28 atoms, 4 k-points, 5 steps) to 9.0 min (140 atoms, 10 k-points, 6 steps) on 16 vCPUs, summing to 33 min.", "r²SCAN+rVV10 single point, 15 runs: from 16 s (28 atoms, 9 k-points, cell with vacuum) to 10 min (140 atoms, 21 k-points, cell with vacuum) on 16 vCPUs, summing to 34 min.", "r²SCAN+rVV10 single point, 2 runs (28 atoms): 27 s (3×3×3 k-mesh) and 34 s (4 k-points, cell with vacuum) on 4 vCPUs (Intel Xeon).", "r²SCAN+rVV10 single point with band energies, 4 runs (cell with vacuum): from 79 s (56 atoms, 9 k-points, bands at 16 k-points) to 16 min (140 atoms, 21 k-points, bands at 10 k-points) on 16 vCPUs (Intel Xeon), summing to 34 min.", "r²SCAN+rVV10 single point with band energies, 2 runs (28 atoms, bands at 1 k-point): 26 s (8 k-points) and 46 s (3×3×3 k-mesh) on 4 vCPUs (Intel Xeon).", "HSE06 single point with band energies (28 atoms, 3×3×3 k-mesh, bands at 2 k-points): 54 s on 32 vCPUs (Intel Xeon).", "HSE06 single point, 4 runs (cell with vacuum): from 51 s (28 atoms, 4 k-points) to 9.2 min (84 atoms, 4 k-points) on 16 vCPUs, summing to 24 min.", "Together these used 37 vCPU-hours.", "These runs were for 5 cuts of its faces together."]}}